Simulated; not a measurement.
{"formula": "Sr2LaSe3", "space_group": "P-3m1", "property": "orbital make-up of the electronic states", "method": {"name": "r²SCAN+rVV10, with Löwdin's projections of the states", "program": "our DFT code", "known_error": "In our tests on 61 crystals, our DFT code and VASP agreed within 0.05 eV on a centre and 1 point on a share nine times in ten, but another choice of orbitals often changes a share by 10 to 60% of itself, and typically moves a centre by 0.1 eV, or by 0.3 for an early metal's d and 0.7 for a metal's p."}, "notes": ["Our DFT code projects the states on free atoms' orbitals, made orthogonal by Löwdin's method, and our own script averages over energy, so counts and shares are approximate.", "A shell's centre is the mean energy of the middle 80% of its filled states, over all its element's atoms, and its marks are the means around their 10% and 90% points. Its count includes its share of the bonds, so a formally empty shell has one too.", "Energies are from the Fermi level, and states are counted down to −12 eV, or −17 for La 5d and Se 4p. A shell may have gaps between its marks, so its centre is a mean and needn't be a level. Weight in a distant band can pull a mark far out, and the centre too.", "Densities of states are of both spins, and are converged to about 5%, except beside narrow peaks and in dips. Those at the Fermi level are averaged over about 0.1 eV, so beside a steep edge they take in its tail.", "The rest of the states lies in shells that aren't named, such as most elements' outer s, or in no orbital, as between the atoms. Most metals' empty p shells aren't projected on, so their neighbours' counts and shares take in part of that weight.", "The empty d shell of Sr is projected on for the shares, and not for the counts.", "The d shells of Sr and La are wide enough to take in part of the neighbours' states, so their weight in the filled states and at the Fermi level can be too high.", "The f shell of La is empty in the free atom, so its count is mixed in from other states, and its weight in the filled states and at the Fermi level depends much on the projection.", "These states are calculated without spin–orbit coupling, which would split Se 4p."], "structure": {"cell": {"a": 4.342, "c": 10.802}, "sites": [["Sr", "2d", "1/3", "2/3", 0.3329], ["La", "1a", 0, 0, 0], ["Se", "1b", 0, 0, 0.5], ["Se", "2d", "1/3", "2/3", 0.8361]], "relaxed_in": "r²SCAN+rVV10", "starting_structure": "a calculated one from the Open Quantum Materials Database"}, "values": {"filled_shells": {"La 5d": {"electrons_per_atom": 2.1, "centre_eV": null, "lower_mark_eV": null, "upper_mark_eV": -0.2}, "La 4f": {"electrons_per_atom": 0.2, "centre_eV": -3.04, "lower_mark_eV": -4.6, "upper_mark_eV": -0.1}, "Se 4p": {"electrons_per_atom": 5.1, "centre_eV": -4.04, "lower_mark_eV": -5.0, "upper_mark_eV": -3.3}}, "states_at_the_fermi_level_per_eV_per_atom": 0.29, "mean_states_per_eV_per_atom_in_ranges_from_the_fermi_level": {"−1.5 to 0 eV": 0.11, "−0.3 to 0 eV": 0.27, "0 to 0.3 eV": 0.35, "0 to 1.5 eV": 1.44}, "shares_at_the_fermi_level_percent": {"La 5d": 58, "Sr 4d": 21, "La 4f": 10, "Se 4p": 7, "the rest": 4}, "states_at_the_fermi_level_per_eV_per_atom_of_its_element": {"Sr 4d": 0.18, "La 5d": 1.01, "La 4f": 0.17, "Se 4p": 0.042}}, "ground_state": {"method": "r²SCAN+rVV10", "program": "our DFT code", "energy_above_hull_meV_per_atom": 34, "magnetic_order": "none"}, "notes_on_the_results": {"notes": ["Part of La 5d lies far down, among the s bands, which pull its lower mark down to −9.8 eV, and can pull its centre too, which comes out at −3.39 eV, so neither is given as a value.", "Within 1.5 eV of the Fermi level the density of states, per eV and atom and averaged over about 0.1 eV, is highest (4.42) at +1.35 eV. Unaveraged, it is under 0.002, as in a gap or a very light band, from about −2.78 to −0.88 eV."]}, "run_times": {"this_property": ["Our DFT code, r²SCAN+rVV10 single point with density of states, 2 runs (6 atoms, 400 k-points, 1,944-point k-mesh for the density of states): 14 to 17 s each on 16 vCPUs (AMD EPYC).", "Of these, the runs added for the analysis of the shells (methods run: r²SCAN+rVV10) used 4.5 vCPU-minutes.", "Of these, the runs added for the analysis of the Fermi level (methods run: r²SCAN+rVV10) used 3.7 vCPU-minutes.", "A calculation may also rest on runs that weren't added for it."]}}